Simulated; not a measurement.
{"formula": "V2PdN", "space_group": "R3m", "property": "electric field gradients and quadrupole couplings", "method": {"name": "r²SCAN", "program": "dft", "known_error": "In our tests on 74 crystals, 83 quadrupole couplings of various elements lay typically 10% from the measured ones, and within 25% four times in five, though small ones can be far off."}, "notes": ["The gradients are for atoms at rest. Vzz is the tensor's principal value of largest size. A coupling is the size of eQVzz/h, for the isotope's tabulated quadrupole moment Q (Stone, IAEA, INDC(NDS)-0833, 2021). A site's number counts its element's sites in the structure's order."], "caution": "Some of these results are doubtful; see the notes after them.", "structure": {"cell": {"a": 2.863, "c": 19.437}, "sites": [["V", "3a", 0, 0, 0], ["V", "3a", 0, 0, 0.2217], ["Pd", "3a", 0, 0, 0.4436], ["N", "3a", 0, 0, 0.6106]], "relaxed_in": "r²SCAN", "starting_structure": "a calculated one from the Alexandria database"}, "values": {"sites": {"V1": {"Vzz_1e21_V_per_m2": 0.14, "asymmetry": 0.0, "Vzz_axis": "along c", "isotope": "51V", "quadrupole_coupling_size_MHz": 0.178, "highest_NQR_line_MHz": 0.038}, "V2": {"Vzz_1e21_V_per_m2": 0.1, "asymmetry": 0.0, "Vzz_axis": "along c", "isotope": "51V", "quadrupole_coupling_size_MHz": 0.122, "highest_NQR_line_MHz": 0.026}, "Pd": {"Vzz_1e21_V_per_m2": null}, "N": {"Vzz_1e21_V_per_m2": 0.14, "asymmetry": 0.0, "isotope": "14N", "quadrupole_coupling_size_MHz": 0.071, "highest_NQR_line_MHz": 0.054}}}, "ground_state": {"method": "r²SCAN", "program": "dft", "energy_above_hull_meV_per_atom": 77, "magnetic_order": "none"}, "notes_on_the_results": {"notes": ["In 10²¹ V/m², Vzz comes out as +3.93 (asymmetry 0.00) at Pd. That isn't given as a value, since it's what is left of large parts that cancel, on which our codes have disagreed.", "By Löwdin's projections, V1's d orbitals hold 3.85 electrons, and dxy + dx²−y² − (dxz + dyz)/2 − dz² is +0.03, with z along the axis of Vzz; V2's d orbitals hold 3.87 electrons, and dxy + dx²−y² − (dxz + dyz)/2 − dz² is +0.04, with z along the axis of Vzz. These counts move charge from anions to cations, so they compare only between sites with like neighbours, and to about 0.03 electron. A positive imbalance makes Vzz more positive, but uneven p orbitals, which aren't counted, often outweigh it.", "At N, a coarser mesh of k-points may change the gradient by up to a quarter, or by 0.04 × 10²¹ V/m² where it is small."]}, "run_times": {"this_property": ["r²SCAN single point with electric field gradients, 2 runs (4 atoms): 18 s (10,976 k-points) and 32 s (25,600 k-points) on 16 vCPUs (Intel Xeon).", "r²SCAN single point (4 atoms, 6,272 k-points): 35 s on 4 vCPUs (AMD EPYC).", "Together these used 16 vCPU-minutes."]}}